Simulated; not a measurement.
{"material": "amorphous Si₄₇Y₃₁Al₂₂ oxide", "family": "silicate glasses and oxynitrides", "design": {"base": "Si", "second": "Al", "second_percent": 22, "third": "Y", "third_percent": 31, "fourth": null, "fourth_percent": 0, "nitrogen": 0}, "nominal_atomic_percent": {"Al": 8.04, "O": 63.44, "Si": 17.18, "Y": 11.33}, "method": "One cell of this glass, which learned potentials quenched from the melt and DFT then relaxed. One cell's values scatter about the glass's. Springs kept the hot anions from pairing. So fast a quench leaves more disorder than a real glass has, and the composition may really crystallise or unmix. VASP then calculated the cells in r²SCAN+rVV10 at one k-point, without spin. A cell counts as relaxed if no force is over 0.15 eV/Å. A learned potential proposes how the ions follow a strain or a field, and directions in which it slides are pinned. That can leave one cell's modulus a fifth too high. The moduli are Voigt's averages, an upper bound. Neighbours are counted within 1.32 times the cation's usual distance to its three nearest anions, and their means are over the cations. The mean bond length averages each kind of bond's median. The formation energy is from the elements' crystals and molecules, whose runs had their own cutoff and k-meshes, with no correction. The electrons' responses are plain r²SCAN's. The spectrum is of independent electrons on a finer mesh, with the empty bands raised by HSE06's shift. Tauc's line is fitted where α is 30,000 to 200,000 per cm, and no gap is given where it ends well below the cells' lowest transitions. The index is at 633 nm, from ε∞ in a finite field, with that spectrum's dispersion.", "check_against_measurements": {"summary": "Against measurements on dense films and bulk glasses of oxides and oxynitrides, this method's mean error, and its root-mean-square error in a change, were: density 1% low and 5% (45 cases); Young's modulus 18% low and 21% (29 cases); index 1% high and 3% (34 cases); dielectric constant κ 3% low and 37% (76 cases); Tauc gap 13% low and 23% (31 cases, and 1 with no value). Over amorphous materials of all sorts, they were 1% high and 2% for 50 bond lengths, and 1% high and 13% for 53 coordination numbers. No formation energy or thermal conductivity was compared.", "properties": {"density": {"bar": "met", "least_change_taken_as_resolved": "12%"}, "Young's modulus": {"bar": "missed, with an error in a change of 21% (23% among films), against a bar of 11% and 64% for predicting no change", "least_change_taken_as_resolved": "26%"}, "refractive index": {"bar": "missed, with an error in a change of 4.1% among films, against a bar of 3.5% and 19% for predicting no change", "least_change_taken_as_resolved": "7%"}, "dielectric constant κ": {"bar": "missed, with an error in a change of 37% (45% among films), against a bar of 15% and 90% for predicting no change", "least_change_taken_as_resolved": "45%"}, "Tauc gap": {"bar": "missed, with an error in a change of 23%, against a bar of 9% and 39% for predicting no change", "least_change_taken_as_resolved": "26%"}, "mean bond length": {"bar": "missed, with an error in a change of 2.7% among films, against a bar of 2% and 22% for predicting no change", "least_change_taken_as_resolved": "4%"}, "mean coordination number": {"bar": "missed, with an error in a change of 13% (15% among films), against a bar of 10% and 69% for predicting no change", "least_change_taken_as_resolved": "17%"}}}, "atoms_in_the_cell": {"Al": 8, "O": 66, "Si": 18, "Y": 12}, "density_g_per_cm3": 3.41, "youngs_modulus_gpa": 85.491, "mean_coordination": 4.816, "mean_bond_length_angstrom": 1.948, "formation_energy_ev_per_atom": -3.316, "bulk_modulus_gpa": 63.93, "shear_modulus_gpa": 33.47, "failures": [], "structure_from_the_learned_potential": {"cubic_cell_side_angstrom": 11.177, "positions_angstrom": {"Al": [[0.782, 9.934, 4.52], [6.45, 6.322, 8.836], [6.672, 7.401, 3.139], [3.065, 11.049, 2.55], [8.263, 5.151, 1.98], [4.025, 0.223, 8.256], [9.217, 2.548, 7.125], [4.728, 8.783, 1.696]], "O": [[10.069, 11.003, 1.374], [2.713, 0.719, 1.019], [2.021, 7.499, 9.534], [4.602, 4.079, 5.507], [9.891, 3.709, 8.266], [10.494, 9.522, 3.679], [8.612, 9.439, 10.961], [5.689, 0.9, 8.145], [3.144, 0.287, 6.818], [6.414, 8.54, 6.522], [1.611, 4.842, 9.92], [5.033, 3.692, 2.891], [9.05, 9.191, 8.347], [8.232, 4.599, 3.662], [4.73, 0.344, 3.006], [10.532, 2.861, 3.608], [3.103, 6.193, 0.461], [0.696, 5.667, 5.607], [0.871, 6.691, 2.692], [3.178, 9.309, 2.28], [10.443, 6.128, 8.588], [10.085, 8.206, 1.489], [3.072, 5.257, 3.565], [0.805, 2.401, 10.281], [9.155, 3.64, 5.73], [5.26, 1.555, 0.407], [6.639, 9.664, 9.208], [10.083, 7.705, 5.564], [5.07, 9.198, 0.089], [0.311, 10.883, 8.463], [9.94, 5.544, 1.83], [6.106, 5.123, 10.253], [5.873, 9.114, 3.086], [1.849, 11.109, 3.804], [0.096, 2.054, 6.932], [4.047, 7.63, 5.575], [4.796, 7.147, 2.333], [8.063, 2.088, 3.802], [3.258, 3.142, 11.134], [7.239, 0.018, 2.666], [6.994, 6.288, 1.792], [1.368, 8.313, 4.842], [0.412, 6.717, 0.079], [7.848, 5.351, 7.94], [3.28, 0.87, 9.756], [7.686, 7.31, 9.64], [8.739, 4.745, 10.313], [5.036, 3.504, 7.983], [2.65, 2.851, 4.038], [8.3, 7.898, 3.599], [7.36, 3.767, 1.02], [4.091, 9.683, 8.732], [9.212, 0.755, 7.264], [3.106, 5.44, 7.549], [6.29, 6.52, 4.673], [7.003, 2.731, 9.669], [5.698, 6.138, 7.105], [7.353, 2.677, 7.109], [0.202, 10.955, 5.833], [8.636, 10.037, 5.148], [0.09, 9.555, 10.776], [5.055, 7.436, 9.24], [1.176, 3.987, 1.267], [1.048, 7.766, 7.203], [2.553, 3.143, 6.943], [6.112, 11.009, 5.17]], "Si": [[5.211, 8.991, 9.693], [1.878, 6.351, 10.643], [8.043, 8.862, 9.56], [3.843, 4.102, 7.031], [5.606, 7.321, 5.93], [9.306, 8.704, 4.516], [9.225, 5.107, 8.792], [10.0, 9.58, 0.627], [6.233, 2.415, 8.256], [3.737, 1.565, 0.002], [0.462, 7.265, 5.778], [3.857, 3.919, 3.996], [9.083, 3.289, 4.146], [7.298, 4.05, 10.568], [6.023, 10.667, 3.639], [10.901, 6.819, 1.55], [10.838, 0.469, 7.212], [1.646, 3.555, 11.001]], "Y": [[9.288, 0.272, 3.346], [1.967, 1.426, 5.616], [0.892, 4.476, 3.256], [2.888, 7.394, 3.522], [6.317, 1.995, 2.194], [1.084, 0.317, 10.428], [4.954, 5.342, 1.119], [7.319, 10.434, 6.875], [3.265, 7.624, 7.743], [7.056, 4.702, 5.898], [11.038, 8.285, 8.941], [0.852, 4.429, 7.678]]}}, "structure_relaxed_by_dft": {"cubic_cell_side_angstrom": 11.147, "positions_angstrom": {"Al": [[0.785, 9.905, 4.499], [6.422, 6.3, 8.82], [6.637, 7.366, 3.119], [3.05, 11.029, 2.533], [8.239, 5.121, 1.971], [3.999, 0.224, 8.224], [9.206, 2.537, 7.119], [4.716, 8.769, 1.693]], "O": [[10.054, 10.979, 1.381], [2.705, 0.735, 1.008], [2.026, 7.502, 9.508], [4.595, 4.073, 5.495], [9.865, 3.693, 8.268], [10.467, 9.49, 3.661], [8.605, 9.427, 10.917], [5.658, 0.895, 8.114], [3.108, 0.249, 6.787], [6.387, 8.524, 6.507], [1.616, 4.846, 9.891], [5.04, 3.66, 2.886], [9.033, 9.162, 8.308], [8.221, 4.593, 3.66], [4.718, 0.338, 2.977], [10.512, 2.822, 3.617], [3.089, 6.209, 0.484], [0.693, 5.632, 5.565], [0.867, 6.668, 2.691], [3.158, 9.288, 2.265], [10.419, 6.119, 8.558], [10.04, 8.174, 1.493], [3.087, 5.239, 3.529], [0.808, 2.396, 10.238], [9.15, 3.64, 5.732], [5.257, 1.567, 0.391], [6.623, 9.647, 9.176], [10.048, 7.676, 5.543], [5.065, 9.202, 0.095], [0.315, 10.833, 8.439], [9.913, 5.511, 1.829], [6.083, 5.095, 10.23], [5.85, 9.087, 3.096], [1.829, 11.097, 3.78], [0.079, 2.041, 6.917], [4.029, 7.604, 5.545], [4.798, 7.13, 2.321], [8.031, 2.087, 3.825], [3.256, 3.159, 11.106], [7.236, 0.007, 2.672], [6.972, 6.253, 1.774], [1.366, 8.287, 4.823], [0.401, 6.706, 0.074], [7.819, 5.331, 7.932], [3.268, 0.895, 9.711], [7.663, 7.293, 9.618], [8.72, 4.743, 10.304], [5.029, 3.503, 7.972], [2.645, 2.843, 4.031], [8.26, 7.877, 3.582], [7.356, 3.734, 1.025], [4.068, 9.663, 8.713], [9.177, 0.742, 7.263], [3.087, 5.435, 7.52], [6.275, 6.489, 4.658], [7.001, 2.713, 9.64], [5.675, 6.122, 7.091], [7.338, 2.661, 7.081], [0.185, 10.917, 5.804], [8.612, 10.02, 5.132], [0.11, 9.519, 10.764], [5.039, 7.42, 9.225], [1.161, 3.979, 1.263], [1.043, 7.719, 7.176], [2.55, 3.122, 6.935], [6.08, 11.01, 5.164]], "Si": [[5.196, 8.977, 9.67], [1.875, 6.355, 10.616], [8.025, 8.843, 9.523], [3.836, 4.097, 7.018], [5.59, 7.3, 5.907], [9.27, 8.68, 4.494], [9.203, 5.098, 8.779], [9.981, 9.552, 0.636], [6.221, 2.403, 8.231], [3.731, 1.579, 11.137], [0.458, 7.231, 5.747], [3.863, 3.902, 3.985], [9.066, 3.281, 4.151], [7.284, 4.029, 10.545], [6.007, 10.639, 3.636], [10.865, 6.791, 1.55], [10.8, 0.449, 7.193], [1.637, 3.555, 10.966]], "Y": [[9.288, 0.293, 3.354], [1.953, 1.426, 5.598], [0.897, 4.449, 3.261], [2.878, 7.371, 3.498], [6.32, 1.977, 2.18], [1.076, 0.313, 10.403], [4.921, 5.307, 1.122], [7.29, 10.425, 6.856], [3.254, 7.627, 7.709], [7.04, 4.684, 5.887], [11.016, 8.269, 8.914], [0.854, 4.42, 7.658]]}}, "run_times": ["melt and quench on the learned potential PET-MAD-S 1.6 (with VASP's single points, to correct its pressure), 6 runs (96 to 104 atoms): 6,535 to 7,259 s each on 4 vCPUs (AMD EPYC).", "r²SCAN+rVV10 relaxation in VASP, 6 runs (96 to 104 atoms): 209 to 624 s each on 16 vCPUs (Intel Xeon).", "r²SCAN response to a field in VASP, 4 runs (96 to 104 atoms): 952 to 1,235 s each on 16 vCPUs (AMD EPYC, Intel Xeon).", "r²SCAN+rVV10 force constants in VASP, 4 runs (96 to 104 atoms): 425 to 654 s each on 16 vCPUs (AMD EPYC, Intel Xeon).", "r²SCAN+rVV10 elastic constants in VASP, 6 runs (96 to 104 atoms): 608 to 1,483 s each on 16 vCPUs (AMD EPYC, Intel Xeon).", "HSE06 levels in VASP, 4 runs (96 to 104 atoms): 157 to 286 s each on 16 vCPUs (AMD EPYC, Intel Xeon).", "r²SCAN optical spectrum in VASP, 4 runs (96 to 104 atoms): 410 to 914 s each on 16 vCPUs (AMD EPYC, Intel Xeon)."]}